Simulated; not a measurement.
{"material": "amorphous SiO₂/largely crystalline HfO₂ with an oxide layer of 75% Tl and 25% Lu", "family": "dipole layers between amorphous silica and largely crystalline hafnia", "design": {"dopant": "Tl", "codopant": "Lu", "share": 25}, "added_cations_1e14_per_cm2": {"Lu": 1.81, "Tl": 5.44}, "method": "Learned potentials made this structure. NEP89 quenched the two films, and PET-MAD relaxed them, and then, with every mass set to 25 u, melted the middle of the stack at 5000 K, held it at 3200 K for 4.5 ps, cooled it to 1400 K in 9 ps and then to 100 K, and relaxed it. r²SCAN at 500 eV (PAW, Γ point, dipole correction) then relaxed it for up to 12 steps, towards 0.12 eV/Å. Atoms tagged 0 stayed where the potentials put them, and those tagged 2 moved as one body. The undoped stacks' and crystalline oxides' values were calculated beforehand in the DFT code, with the same PAW files. A threshold shift is the vacuum step of a blank, which is the same stack with a layer of HfO₂, less this stack's.", "check_against_measurements": "This method missed its check: for six elements, differences between mean shifts were 0.32 V off, where 0.25 was allowed and predicting no change gives 0.44. That supports a large change's direction, and not its size. The other quantities are unchecked. No measured shift was compared for Lu. No measured shift was compared for Tl.", "limits": "There is no silicon channel, gate metal or fixed charge, and the layer was put at the interface by hand. The potentials have no explicit long-range electrostatics. PET-MAD's energies favour large dipoles more than r²SCAN's do, so it probably exaggerates differences between layers. The slab's free faces can set its gap. The melt's height is fixed by an assumed volume for each oxide, which the added thickness mostly repeats.", "note": "This is one small glass. Its step scatters from glass to glass by 0.6 to 1.2 V, depending on the layer, so only the mean of many is a prediction. A state's shares are as the DFT code divides it among the atoms, and another division would give other shares.", "zero_of_the_shifts": "The blank only adds HfO₂ to HfO₂, which should shift nothing, yet its vacuum step lies 0.26 ± 0.05 V from that of the stack with no layer, for an unknown cause. So the zero of these shifts is unsure by about that much, and those from the blank were mostly more negative than the measured ones.", "threshold_shift_of_all_cells_V": {"mean": -0.872, "standard_error": 0.071, "cells": 125, "mean_from_the_stack_with_no_layer": -0.607}, "r2SCAN": {"vacuum_step_hafnia_less_silica_eV": 0.272, "slab_gap_eV": 3.407, "highest_filled_state_shares": {"O": 0.66, "Si": 0.0, "Hf": 0.05, "Tl": 0.28, "Lu": 0.01}, "lowest_empty_state_shares": {"O": 0.35, "Si": 0.01, "Hf": 0.14, "Tl": 0.5, "Lu": 0.0}, "threshold_shift_V": -2.113, "largest_force_left_eV_per_angstrom": 0.092, "dopants": {"Lu": {"effective_coordination_number": 5.31, "oxygen_bond_angstrom": 2.177, "share_of_its_oxygens_on_Si": 0.18, "share_of_its_oxygens_on_Hf": 0.91}, "Tl": {"effective_coordination_number": 3.62, "oxygen_bond_angstrom": 2.631, "share_of_its_oxygens_on_Si": 0.29, "share_of_its_oxygens_on_Hf": 0.81}}, "Si_O_Si_bridges": 46, "oxygens_on_one_Si": 4, "O_O_bonds": 0}, "structure_from_the_learned_potentials": {"cell_angstrom": [10.5, 10.5, 29.0], "elements": "O Si O Si O O Si Si O Si O Si O O O O Si O O O O Si Si O O O Si O O O O O Si O O O O Si O O O O Si O O Si Si Si O O O Si O O Si O O O O O O Si Si O O O O O Si Si Si Si O Hf O O Hf O O O Hf Hf O O O Hf O Hf O Hf O O Hf O O O O Hf O O O O O Hf Hf O O Hf Hf O O Hf Hf O Hf O O Hf O O O O O O O O Hf O Hf O Hf O O O O O O Hf O O O Hf Hf Hf O Tl Tl O Lu O Tl O O Tl Lu Tl Tl O", "tags": "00111000011111000101011110011001010101110110101111110011011000000000001111222222211212111121222212111111212122222222212111122221112212121111211111111111111111", "positions_angstrom": [[10.264, 2.8, 5.304], [2.263, 7.018, 6.849], [4.081, 5.896, 12.601], [6.846, 1.992, 13.453], [4.193, 7.501, 10.611], [3.798, 2.827, 8.094], [10.419, 5.594, 7.344], [8.931, 3.667, 5.813], [3.517, 6.931, 5.846], [4.961, 7.165, 12.037], [5.31, 1.785, 9.857], [4.012, 2.766, 9.703], [10.298, 2.89, 12.007], [3.612, 10.306, 9.694], [2.628, 7.058, 8.429], [5.298, 7.05, 7.669], [6.586, 6.3, 8.262], [7.965, 1.548, 14.554], [7.691, 7.498, 8.327], [8.784, 6.739, 10.534], [1.378, 5.684, 6.665], [0.812, 3.39, 13.231], [5.062, 10.112, 12.308], [8.153, 4.512, 11.544], [9.01, 2.582, 9.79], [4.754, 1.205, 6.152], [3.985, 2.627, 6.489], [5.864, 9.961, 10.878], [6.087, 5.079, 17.902], [5.816, 10.239, 8.123], [1.142, 0.468, 5.934], [4.989, 8.576, 12.889], [9.658, 3.0, 8.374], [1.11, 0.121, 10.845], [2.437, 2.69, 5.941], [10.425, 4.37, 14.135], [10.167, 6.987, 8.121], [7.495, 5.859, 10.976], [4.176, 4.088, 10.635], [5.787, 0.774, 13.147], [7.506, 3.908, 5.027], [1.554, 8.223, 10.415], [5.214, 0.175, 9.577], [3.308, 9.922, 7.244], [1.222, 2.065, 14.096], [5.055, 7.336, 6.082], [0.675, 9.432, 9.804], [9.07, 7.574, 9.174], [6.52, 5.6, 9.708], [7.745, 2.071, 12.065], [9.608, 9.008, 9.735], [3.165, 4.875, 11.673], [1.452, 8.335, 6.34], [1.031, 9.946, 8.341], [2.696, 7.158, 10.016], [2.71, 2.091, 10.425], [5.306, 8.948, 5.858], [2.227, 5.777, 10.709], [6.524, 6.672, 11.999], [5.923, 6.235, 5.217], [10.247, 4.506, 8.526], [1.723, 9.815, 6.919], [6.281, 4.722, 5.788], [6.855, 5.044, 7.277], [4.933, 3.802, 5.86], [8.547, 2.899, 7.196], [9.44, 5.187, 6.123], [0.447, 2.175, 7.789], [0.943, 2.064, 6.22], [4.836, 10.209, 6.817], [2.69, 0.534, 10.833], [8.823, 3.04, 11.343], [7.977, 4.881, 15.771], [7.887, 8.872, 18.694], [0.657, 6.295, 23.91], [0.652, 8.737, 23.972], [9.407, 2.349, 23.549], [2.403, 6.344, 21.951], [4.153, 6.294, 23.908], [2.404, 1.097, 21.967], [2.403, 7.59, 23.54], [7.818, 0.42, 16.442], [7.966, 8.822, 16.545], [9.403, 9.069, 22.158], [4.267, 5.217, 20.152], [5.906, 2.349, 23.549], [4.115, 0.254, 20.161], [9.451, 0.983, 19.873], [6.541, 0.105, 18.085], [5.775, 8.303, 16.268], [5.901, 6.348, 21.95], [7.838, 2.426, 17.057], [0.656, 4.932, 22.433], [2.404, 3.815, 22.152], [7.655, 8.737, 23.973], [0.654, 3.494, 23.968], [7.672, 10.234, 20.356], [9.404, 7.593, 23.542], [6.094, 10.192, 15.531], [5.782, 6.597, 15.183], [9.666, 7.69, 18.581], [2.204, 4.011, 12.621], [5.53, 2.741, 18.912], [9.29, 6.206, 19.832], [4.154, 10.184, 22.449], [0.678, 10.345, 20.338], [9.407, 6.345, 21.954], [5.994, 4.695, 15.564], [7.655, 10.185, 22.452], [5.906, 3.82, 22.154], [7.656, 1.052, 23.926], [2.405, 2.347, 23.55], [0.654, 10.184, 22.45], [9.408, 3.815, 22.15], [7.658, 4.931, 22.431], [0.658, 1.05, 23.926], [4.152, 8.735, 23.97], [0.928, 4.055, 18.67], [4.156, 1.049, 23.925], [7.593, 5.011, 20.251], [2.375, 5.292, 17.992], [9.976, 0.819, 15.849], [0.642, 3.199, 16.77], [5.905, 9.073, 22.162], [7.658, 3.494, 23.964], [5.905, 1.101, 21.967], [5.904, 7.591, 23.54], [9.384, 4.653, 18.382], [6.014, 1.022, 19.77], [0.597, 5.292, 20.274], [4.154, 4.931, 22.433], [2.403, 9.07, 22.158], [6.054, 7.933, 18.224], [9.405, 1.096, 21.968], [3.866, 8.576, 16.215], [7.652, 6.297, 23.904], [2.719, 2.902, 19.047], [2.239, 1.035, 19.694], [0.387, 2.322, 19.604], [9.152, 10.495, 18.171], [4.154, 3.492, 23.966], [1.266, 1.487, 16.115], [4.119, 4.19, 18.365], [7.494, 3.71, 18.567], [7.759, 7.545, 20.187], [2.449, 7.327, 19.687], [8.868, 6.772, 14.584], [4.289, 4.02, 16.336], [9.248, 3.272, 15.602], [3.497, 0.14, 12.196], [9.887, 0.127, 13.29], [7.841, 2.239, 19.881], [1.93, 0.548, 17.766], [2.698, 6.304, 15.595], [5.983, 6.446, 19.773], [0.473, 8.768, 16.948], [3.939, 0.345, 15.586], [6.16, 3.353, 13.982]]}, "structure_after_r2SCAN": {"cell_angstrom": [10.5, 10.5, 29.0], "elements": "O Si O Si O O Si Si O Si O Si O O O O Si O O O O Si Si O O O Si O O O O O Si O O O O Si O O O O Si O O Si Si Si O O O Si O O Si O O O O O O Si Si O O O O O Si Si Si Si O Hf O O Hf O O O Hf Hf O O O Hf O Hf O Hf O O Hf O O O O Hf O O O O O Hf Hf O O Hf Hf O O Hf Hf O Hf O O Hf O O O O O O O O Hf O Hf O Hf O O O O O O Hf O O O Hf Hf Hf O Tl Tl O Lu O Tl O O Tl Lu Tl Tl O", "tags": "00111000011111000101011110011001010101110110101111110011011000000000001111222222211212111121222212111111212122222222212111122221112212121111211111111111111111", "positions_angstrom": [[10.264, 2.8, 5.304], [2.263, 7.018, 6.849], [4.048, 5.797, 12.605], [7.008, 1.74, 13.482], [4.171, 7.393, 10.606], [3.798, 2.827, 8.094], [10.419, 5.594, 7.344], [8.931, 3.667, 5.813], [3.517, 6.931, 5.846], [4.938, 7.046, 12.032], [5.31, 1.73, 9.861], [4.018, 2.716, 9.703], [10.331, 2.866, 12.015], [3.629, 10.234, 9.693], [2.628, 7.058, 8.429], [5.298, 7.05, 7.669], [6.586, 6.3, 8.262], [8.164, 1.224, 14.512], [7.691, 7.498, 8.327], [8.777, 6.688, 10.526], [1.378, 5.684, 6.665], [0.873, 3.154, 13.278], [5.112, 9.989, 12.303], [8.146, 4.426, 11.526], [9.042, 2.552, 9.787], [4.754, 1.205, 6.152], [3.985, 2.627, 6.489], [5.89, 9.866, 10.854], [6.243, 4.401, 17.914], [5.816, 10.239, 8.123], [1.142, 0.468, 5.934], [4.962, 8.457, 12.867], [9.658, 3.0, 8.374], [1.155, 0.049, 10.857], [2.437, 2.69, 5.941], [10.59, 4.106, 14.297], [10.167, 6.987, 8.121], [7.498, 5.785, 10.974], [4.164, 4.039, 10.623], [5.927, 0.546, 13.176], [7.506, 3.908, 5.027], [1.524, 8.144, 10.4], [5.223, 0.12, 9.591], [3.308, 9.922, 7.244], [1.183, 1.738, 14.042], [5.055, 7.336, 6.082], [0.687, 9.392, 9.803], [9.066, 7.555, 9.188], [6.532, 5.568, 9.688], [7.823, 1.938, 12.055], [9.613, 8.988, 9.733], [3.136, 4.769, 11.688], [1.452, 8.335, 6.34], [1.031, 9.946, 8.341], [2.669, 7.07, 10.028], [2.723, 2.018, 10.403], [5.306, 8.948, 5.858], [2.194, 5.686, 10.722], [6.504, 6.573, 11.987], [5.923, 6.235, 5.217], [10.247, 4.506, 8.526], [1.723, 9.815, 6.919], [6.281, 4.722, 5.788], [6.855, 5.044, 7.277], [4.933, 3.802, 5.86], [8.547, 2.899, 7.196], [9.44, 5.187, 6.123], [0.447, 2.175, 7.789], [0.943, 2.064, 6.22], [4.836, 10.209, 6.817], [2.729, 0.47, 10.844], [8.858, 2.964, 11.361], [8.117, 4.425, 15.866], [8.088, 8.166, 18.671], [0.809, 5.56, 23.891], [0.804, 8.002, 23.952], [9.559, 1.614, 23.53], [2.555, 5.61, 21.932], [4.305, 5.559, 23.889], [2.556, 0.362, 21.948], [2.555, 6.856, 23.521], [8.053, -0.188, 16.412], [8.128, 8.181, 16.52], [9.555, 8.334, 22.139], [4.418, 4.511, 20.122], [6.058, 1.614, 23.53], [4.266, -0.458, 20.106], [9.611, 0.283, 19.872], [6.702, -0.599, 18.024], [5.916, 7.873, 16.342], [6.053, 5.614, 21.931], [8.129, 1.77, 17.082], [0.808, 4.197, 22.414], [2.556, 3.08, 22.133], [7.807, 8.002, 23.954], [0.806, 2.759, 23.948], [7.833, 9.514, 20.317], [9.556, 6.858, 23.522], [6.335, 9.705, 15.456], [5.888, 6.18, 15.248], [9.848, 6.986, 18.569], [2.247, 3.828, 12.636], [5.694, 2.013, 18.836], [9.454, 5.498, 19.814], [4.306, 9.449, 22.43], [0.823, 9.614, 20.298], [9.559, 5.61, 21.935], [6.129, 4.303, 15.695], [7.807, 9.45, 22.432], [6.058, 3.085, 22.135], [7.808, 0.317, 23.907], [2.557, 1.612, 23.53], [0.806, 9.449, 22.431], [9.56, 3.08, 22.131], [7.81, 4.196, 22.412], [0.81, 0.315, 23.907], [4.304, 8.0, 23.95], [1.07, 3.318, 18.684], [4.308, 0.314, 23.906], [7.753, 4.3, 20.238], [2.491, 4.561, 18.005], [10.136, -0.016, 15.676], [0.725, 2.452, 16.799], [6.057, 8.338, 22.143], [7.81, 2.759, 23.945], [6.057, 0.366, 21.948], [6.056, 6.856, 23.521], [9.539, 3.94, 18.369], [6.169, 0.295, 19.731], [0.751, 4.571, 20.263], [4.306, 4.196, 22.413], [2.555, 8.335, 22.139], [6.223, 7.283, 18.239], [9.557, 0.361, 21.949], [4.018, 8.182, 16.297], [7.804, 5.562, 23.885], [2.884, 2.166, 19.021], [2.381, 0.296, 19.656], [0.564, 1.614, 19.677], [9.338, 9.828, 18.14], [4.306, 2.757, 23.946], [1.347, 0.815, 16.014], [4.254, 3.48, 18.364], [7.635, 2.997, 18.6], [7.933, 6.836, 20.167], [2.598, 6.574, 19.677], [8.941, 6.373, 14.68], [4.414, 3.503, 16.329], [9.394, 2.85, 15.643], [3.576, 0.092, 12.184], [9.831, -0.242, 13.148], [7.976, 1.522, 19.889], [2.002, -0.075, 17.68], [2.84, 5.713, 15.659], [6.14, 5.764, 19.756], [0.674, 8.102, 16.936], [4.161, -0.107, 15.604], [6.316, 3.063, 14.055]]}, "run_times": ["melt and quench of 2 cells with the learned potential PET-MAD, 64 runs (158 atoms): 1,978 to 5,809 s each on 4 vCPUs (AMD EPYC, Intel Xeon).", "r²SCAN relaxation, 126 runs (158 atoms): 113 to 1,008 s each on 16 vCPUs (AMD EPYC, Intel Xeon).", "HSE06 single point, 3 runs (158 atoms): 393 to 486 s each on 16 vCPUs (AMD EPYC)."]}